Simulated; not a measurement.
{"material": "amorphous La₂Si₂O₇", "defect": "Al in place of Si", "method": "These results are calculated by density functional theory, in the hybrid HSE06 unless a key names another functional. The film is modelled by 6 periodic cells, with no surface, which were chosen from 8 for a low energy, a wide gap and few dangling bonds. First the learned potential PET-MAD-S 1.6 quenched them from the melt at about 70 K/ps, with springs to keep hot anions from pairing. r²SCAN then aged each by keeping whichever of over 100 local disturbances lowered it, and r²SCAN+rVV10 relaxed it to zero stress. Plain r²SCAN then relaxed its atoms once more. Each site is a random Si atom of a cell. The film only relaxes about the defect, and isn't melted or annealed with it, so an impurity that was there during growth may be bonded otherwise. Our plane-wave PAW DFT code relaxed each charge at fixed volume and spin, first in r²SCAN (500 eV) from distorted starts and from the neighbouring charges' structures, and then in HSE06 (450 eV) from the best of those, at Γ. Spin–orbit coupling and zero-point motion are left out. Charged cells have Kumagai and Oba's correction, and vertical levels that of Gake et al., both in our own code, with the film's dielectric constants from perturbation theory in r²SCAN, at Γ in one to three of its cells.", "known_error": "In our tests, mostly on vacancies, H and main-group guests in oxides and nitrides, a site's thermodynamic level in HSE06 moved by 0.05 eV in VASP at the same structures (root mean square), by 0.2 in a cell four times as large, and by 0.2 with 60% more starts, which moved a mean of six sites by 0.1. Most hardly moved, and a few by 1 eV or more. Those starts moved HSE06's vertical levels by 0.4 eV, and formation energies in both HSE06 and r²SCAN by 0.2, apart from two sites in Si₃N₄. Where we compared them, HSE06's gaps of such cells lay from about 1.5 eV under measured ones (SiO₂ and AlN) to about 1 over (Nb₂O₅), so whether a level near an edge is in a real film's gap isn't settled.", "check_against_measurements": "In HSE06, eleven vertical levels in amorphous oxides were 0.9 eV from measured absorption, photoemission and detrapping energies (root mean square), which misses our bar of 0.6, though an absorption also has the attraction that these leave out. The error in a change was 1.2 eV, against 2.1 for predicting none. HSE06's thermodynamic levels in two silicate glasses failed against redox potentials in melts: under 80% of pairs were in order, and changes were worse than predicting none. A melt compensates each charge and these cells don't, and the errors follow the defect's charge, by about 1 eV for each unit.", "definitions": "A level is the Fermi level at which two relaxed charges are equal in energy, whatever barrier lies between them. A vertical level keeps the atoms of its first charge, and has no attraction between electron and hole. Each method's edges are its own highest filled and lowest empty levels of the same cell with nothing added. They can be tail states, and they and the film's own traps can lie on the miscoordinated atoms that a fast quench leaves. U is the level at which a charge gains an electron less that at which it loses one. It is given only at sites where every carrier is on or beside the defect, and the spin on the Al changes in both steps with no bond between anions made or broken, so its mean needn't be the difference of the mean levels. A carrier counts as spread if under about half of it lies in a sphere of 15 atoms' volume. So small a cell can't hold a shallow, hydrogen-like state. A state with no unpaired electron is spin-restricted. Each method has its own state of each charge, which is the lowest that it found, except that one with a spread carrier has to be 0.7 eV lower to count, and one with a carrier trapped elsewhere 0.5 eV. Charges that weren't tried can be lower, as the film itself can trap further carriers. A bond is any contact within 0.45 Å of the covalent radii's sum that no third atom bridges at over 80°. Formation energies have the Fermi level at the method's own valence edge, and exchange atoms with fcc Al and Si. They leave out what the glass itself gained, where undoing the defect shows a gain. If the Al held all the change, its formal valence would be the charge plus 4.", "charges_tried": ["0", "−1"], "sites": 6, "levels": [{"charges": "0/−1", "above_valence_edge_in_hse06_ev": {"mean": 1.26, "standard_deviation": 0.17, "sites": 6}, "below_conduction_edge_in_hse06_ev": {"mean": 4.57, "standard_deviation": 0.33, "sites": 6}, "above_valence_edge_by_site_in_hse06_ev": [1.13, 1.1, 1.24, 1.24, 1.29, 1.58], "above_valence_edge_where_all_carriers_are_on_or_beside_the_defect_in_hse06_ev": {"mean": 1.11, "standard_deviation": 0.02, "sites": 2}, "above_valence_edge_in_r2scan_ev": {"mean": 0.59, "standard_deviation": 0.18, "sites": 6}, "notes_on_hse06": ["At 4 of the 6 sites a carrier lies mainly on the film's atoms beyond the defect's first neighbours at charge 0, in a trap that the film has anyway or that the defect made.", "At 2 of the 6 sites the spin changes on the atoms beside the Al, and hardly on the Al itself."]}], "vertical_levels": [{"from_charge": "0", "to_charge": "−1", "above_valence_edge_in_hse06_ev": {"mean": 3.06, "standard_deviation": 0.06, "sites": 2}, "below_conduction_edge_in_hse06_ev": {"mean": 2.97, "standard_deviation": 0.25, "sites": 2}, "above_valence_edge_by_site_in_hse06_ev": [3.02, 3.1, null, null, null, null], "notes_on_hse06": ["At 4 of the 6 sites there is no value, as a carrier lay away from the defect, the orbital nearest the gap wasn't the defect's, the changed state wasn't found on it, or a calculation failed. The mean leaves such sites out."]}], "states_in_hse06": [{"charge": "0", "sites_by_where_its_carriers_lie": {"some trapped elsewhere in the film": 4, "on or beside the defect": 2}, "sites_where_it_is_the_lowest_of_the_charges_tried_somewhere_in_the_gap": 6, "sites_by_unpaired_electrons": {"1": 6}, "sites_by_element_with_most_spin": {"O": 6}, "the_guests_spin_and_bonds_are_of": "the 2 of these sites with no carrier elsewhere", "spin_on_the_added_Al_where_the_state_has_unpaired_electrons": {"mean": -0.01, "standard_deviation": 0.0, "sites": 2}, "bonds_of_the_added_Al": {"O": {"mean_number": 4.0, "mean_length_angstrom": 1.75}}, "formation_energy_in_r2scan_ev": {"mean": 2.01, "standard_deviation": 0.45, "sites": 6}}, {"charge": "−1", "sites_where_it_is_the_lowest_of_the_charges_tried_somewhere_in_the_gap": 6, "sites_by_unpaired_electrons": {"0": 6}, "bonds_of_the_added_Al": {"O": {"mean_number": 4.0, "mean_length_angstrom": 1.75}}, "formation_energy_in_r2scan_ev": {"mean": 2.6, "standard_deviation": 0.43, "sites": 6}}], "film": {"cells": 6, "atoms_in_a_cell": {"La": 20, "O": 70, "Si": 20}, "atoms_of_all_its_cells_by_number_of_bonds_in_r2scan": {"La": {"6": 12, "7": 42, "8": 59, "9": 7}, "O": {"2": 26, "3": 247, "4": 147}, "Si": {"4": 120}}, "density_in_r2scan_rvv10_g_per_cm3": 4.7, "static_dielectric_constant_in_r2scan": 13.55, "electronic_dielectric_constant_in_r2scan": 3.26, "gap_in_hse06_ev": 5.83, "gap_in_r2scan_ev": 4.61, "cells_found_to_trap_one_hole_stably_with_nothing_added_in_hse06": "6 of 6", "level_of_that_hole_above_valence_edge_in_hse06_ev": {"mean": 1.02, "standard_deviation": 0.19, "sites": 6}, "cells_found_to_trap_one_electron_stably_with_nothing_added_in_hse06": "6 of 6", "level_of_that_electron_above_valence_edge_in_hse06_ev": {"mean": 5.15, "standard_deviation": 0.28, "sites": 6}}, "run_times": ["a batch of r²SCAN relaxations in our DFT code, 57 runs (110 atoms): 13 to 658 s each on 16 vCPUs (AMD EPYC, Intel Xeon).", "a batch of HSE06 relaxations in our DFT code, 25 runs (110 atoms): 50 to 1,558 s each on 16 vCPUs (AMD EPYC).", "a batch of HSE06 single points in our DFT code, 3 runs (110 atoms): 100 to 173 s each on 16 vCPUs (AMD EPYC)."]}